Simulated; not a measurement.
{"formula": "CaSe2O6", "space_group": "P2_1/c", "property": "effective masses", "method": {"name": "r²SCAN without spin–orbit coupling or phonons, as the bare bands' conductivity masses, averaged over each edge's carriers at 300 K", "program": "The DFT code and BoltzTraP2 26.3.1", "known_error": "We have no test on bands as narrow as its holes', whose masses depend strongly on the functional, and whose real carriers often hop as small polarons, while in our tests the electrons' masses of 12 semiconductors were 8% off HSE06's."}, "notes": ["A carrier's mass is the harmonic mean over directions.", "The distance to the next band is the least at one k-point, among the states within 0.1 eV of the edge.", "Coordinates of k are in the reciprocal axes of the conventional cell.", "The remaining notes are on the crystal's structure and ground state.", "The gap in r²SCAN is typically 20 to 30% too narrow, by our tests."], "caution": "The crystal's structure or ground state is in some doubt; see the notes after the results.", "structure": {"cell": {"a": 6.96, "b": 12.672, "c": 8.424, "beta": 125.75}, "sites": [["Ca", "4e", 0.1111, 0.0878, 0.2166], ["Se", "4e", 0.2293, 0.1403, 0.859], ["Se", "4e", 0.3937, 0.6685, 0.7612], ["O", "4e", 0.0358, 0.2296, 0.7126], ["O", "4e", 0.1513, 0.0227, 0.7669], ["O", "4e", 0.1879, 0.5766, 0.6288], ["O", "4e", 0.3036, 0.1511, 0.0812], ["O", "4e", 0.498, 0.1728, 0.9025], ["O", "4e", 0.3965, 0.1051, 0.5437]], "relaxed_in": "r²SCAN", "starting_structure": "a calculated one from the Materials Project"}, "values": {"electron_mass_mₑ": 2.7, "electron_masses_by_direction_mₑ": {"at 16° from a": 1.3, "at 16° from the normal to the ab plane": 4.0, "along b": 11}, "electron_density_of_states_mass_mₑ": 4.1, "effective_density_of_conduction_states_at_300_K_per_cm3": 2.1e+20, "conduction_bottom_at": "zone-boundary point k = (0.5, 0, 0)", "distance_to_the_next_conduction_band_eV": 0.0, "hole_mass_mₑ": 3.6, "hole_masses_by_direction_mₑ": {"at 16° from the normal to the bc plane": 2.2, "along b": 3.8, "at 16° from c": 7.7}, "hole_density_of_states_mass_mₑ": 3.4, "effective_density_of_valence_states_at_300_K_per_cm3": 1.6e+20, "valence_top_at": "Γ", "distance_to_the_next_valence_band_eV": 0.0}, "ground_state": {"method": "r²SCAN", "program": "dft", "energy_above_hull_meV_per_atom": 51, "magnetic_order": "none"}, "notes_on_the_results": {"notes": ["The remaining notes are on the crystal's structure and ground state.", "The crystal's relaxation moved far from the starting structure."]}, "run_times": {"this_property": ["r²SCAN single point with band energies, 5 runs (36 atoms, 18 k-points): from 34 s (bands at 36 k-points) to 2.5 min (bands at 235 k-points) on 16 vCPUs (Intel Xeon), summing to 8.5 min.", "r²SCAN single point with band energies (36 atoms, 18 k-points, bands at 1 k-point): 32 s on 4 vCPUs (Intel Xeon).", "BoltzTraP2, band interpolation and Boltzmann transport (36 atoms, 10 bands, 380 irreducible k-points): 5 s on 4 vCPUs (AMD EPYC).", "Together these used 2.3 vCPU-hours."]}}